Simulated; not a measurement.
{"formula": "LaBr3", "space_group": "P6_3/m", "property": "the gap in a hybrid made for molecules, with unscreened exchange at long range", "method": {"name": "a long-range corrected hybrid, starting from the crystal as relaxed in r²SCAN+rVV10", "program": "dft", "settings": {"hybrid": "CAM-B3LYP"}, "run_in": "CAM-B3LYP", "as_run": ["The DFT code calculated the crystal as relaxed in r²SCAN+rVV10, with no atom moved, in CAM-B3LYP, which has 19% exact exchange at short range and 65% at long range, with parameters fitted to molecules."], "in_general": "CAM-B3LYP (Yanai et al., 2004) and LC-ωPBE (Vydrov and Scuseria, 2006) lack a crystal's screening. Spin–orbit coupling and zero-point motion are left out. Allowing for those, in our tests CAM-B3LYP's gaps were 1 to 3 eV too wide in semiconductors and main-group oxides, and LC-ωPBE's 4 to 5, reaching 5 and 7 with partly filled d shells. CAM-B3LYP was within about 1 eV in alkali halides and alkaline-earth fluorides. The DFT code gives the levels and the moments. Our own scripts find the band edges, taking levels between the k-mesh's points from a like hybrid of shorter range."}, "notes": ["The DFT code calculated the crystal as relaxed in r²SCAN+rVV10, with no atom moved, in CAM-B3LYP, which has 19% exact exchange at short range and 65% at long range, with parameters fitted to molecules."], "structure": {"cell": {"a": 7.964, "c": 4.509}, "sites": [["La", "2c", "1/3", "2/3", 0.25], ["Br", "6h", 0.3841, 0.086, 0.25]], "relaxed_in": "r²SCAN+rVV10", "starting_structure": "a measured one from the Crystallography Open Database"}, "values": {"band_gap_by_CAM-B3LYP_in_eV": 7.6}, "notes_on_the_results": {"notes": ["Band gap (CAM-B3LYP): 7.60 eV, direct, at Γ. r²SCAN+rVV10's own gap is 3.61 eV, and direct."]}, "run_times": {"this_calculation": ["CAM-B3LYP single point (8 atoms, 36 k-points): 24 s on 16 vCPUs (AMD EPYC).", "The DFT code, double-range-separated hybrid single point with band energies (8 atoms, 36 k-points, bands at 3 k-points): 29 s on 16 vCPUs (AMD EPYC).", "Together these used 14 vCPU-minutes."]}}